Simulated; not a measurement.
{"film": "Ru", "face": "Ru(10-11)", "precursor": "Ru(dmbd)(CO)3", "co_reactants": ["O2", "H2"], "abbreviations": {"dmbd": "2,3-dimethylbutadiene, C6H10"}, "about": "A calculated cycle of thermal atomic layer deposition (ALD), in growth on one face of the film itself, so it says nothing of nucleation on another material. Its values are calculated, and use a measurement only where they say so. The precursor and the process may never have been tried, and volatility wasn't calculated. * marks an adsorbed species, (g) a gas and (s) a solid. Formulas show which atoms are joined, and no multiple bonds.", "caveat": "In rev-vdW-DF2's tests of this slab with Cl, CO and an adatom, a finer k-mesh than the energies' moved an energy of adsorption by up to 0.02 eV (1.0%), a wider cell (where the site was the same) by 0.008 eV (0.4%), and more held layers by 0.09 eV (4.8%), where the percentages are of those energies' mean size.", "series": ["Thermal ALD on Ru(10-11) with O2 and then H2, in which the metal's precursor changes", "Thermal ALD on Ru(10-11) from Ru(dmbd)(CO)3, in which the co-reactant changes", "Thermal ALD from Ru(dmbd)(CO)3 and O2 and then H2, in which the film or its face changes"], "conditions": "Ru(dmbd)(CO)3 at 10 Pa for 2 s, then O2 at 100 Pa for 10 s, then H2 at 100 Pa for 10 s, each followed by 5 s in vacuum.", "method": {"slab": "The slab was cut from the crystal at rev-vdW-DF2's lattice (a = 2.711, c = 4.276 Å), and is 6.5 Å thick, with its lowest 50% of atoms held. In rev-vdW-DF2 its surface energy is 10% above that of the lowest face that was tried, (0001).", "dft": "Plane-wave PAW DFT in our DFT code. Each adsorbed fragment and each step was calculated alone on a slab about 11 to 14 Å wide. Learned potentials proposed poses and paths, and rev-vdW-DF2 gave the structures and the adsorbates' harmonic vibrations. r²SCAN+rVV10, optB88-vdW and RPBE are single points on those. optB88-vdW is close kin to rev-vdW-DF2, so their agreement shows little. RPBE has no dispersion, and can leave a molecule unbound on those structures, which acts as a false barrier to its landing, so its kinetics means little for bulky precursors.", "network": "The steps were listed by rule: the loss of each ligand, the scissions of small fragments, chosen transfers of H and of ligands, and the ways to volatile products. A step outside that list may be faster. A metal complex or silane that any of our cycles doses is taken only in the pose in which it lands, even where a step makes it on the face. Some have a form that is lower by 0.2 to about 2 eV, so such a step can be far too slow. A larger ligand breaks down only by the one or two routes that a rough search with the learned potential PET-MAD found easiest, and takes H in one order. That choice matters: for one Ru precursor, adding other cycles' carbon fragments cut the growth 7 to 600 times, and the precursor's own deposition thousands of times.", "rates": "Harmonic transition-state theory, on the adsorbates' own modes less a saddle's lowest, with those under 50 cm⁻¹ raised to that, and ideal gases with their full entropy. There's no tunnelling, and equivalent paths count once. Diffusion and a molecule's landing in its adsorbed state are assumed to have no barrier. An atom joins or leaves a solid, with no barrier, as a bare adatom. On a flat face a lone one usually lies well above the solid, so the last ligand may leave more easily at a real step or island. A metal atom can also do so with one of the face's O, as at a kink, and in a further run with one halogen. Either can give etching, which may or may not be real. Where DFT's layers of a compound film's own elements, or of Al or Zn, gather into islands, atoms also pass straight between those and the solids, which can speed etching as well as growth, though a step's values are a lone adatom's. Other atoms first have to leave theirs.", "simulation": "Our own mean-field rate equations, with 15 sites a nm² and nothing fitted to measurements, ran from the clean face for up to 100 cycles. Residues can go on building up for thousands, so even a growth that isn't marked as still changing may later fall, or stop. By-products never return, one with a metal, Si or B but no C or H leaves no faster than its vapour pressure in that functional allows (where it isn't also a reactant, and the calculated solids and 100 Pa of O2 can make it up; RPBE's is often many powers of ten above the others', and can give false etching), and the face keeps its structure. In a cycle, residues stay on top and block the face, and a solid that their chemical potentials favour is only noted. The precursor was also run by itself, on the steps that all its cycles on this face share, and once more with its metal's carbides, nitrides, oxides and phosphides free to grow and one atomic layer of the film within reach. Any carbon of its own can also become graphite, with no barrier, in a third such run, and in no other. In those three its own O, and its N except on a nitride, are crowded as its other fragments are. No other solid has a surface of its own, so the model can miss the growth of an oxide that ends a real window. The cycles ended sooner only where they repeated exactly, or were very slow to integrate. Any others are marked as still changing if their deposit varied by over 5% plus 0.005 atoms a nm² in the last 30, unless they swing. A swing's mean can depend on the time steps. Bare foreign adatoms that are under 1e-20 a site name no solid, unless the face also holds islands of them, or bare carbon chains.", "crowding": "A fragment's binding weakens as in DFT's layers of it, or of one with the same two or more atoms other than H, and steeply beyond the densest, which a small cell can make too sharp for a large ligand. Any other, and NH3, is raised by the layer's spreading pressure times its van der Waals footprint, and if it's volatile by at most its binding. Any attraction in DFT's layers is left out, unless single atoms gather into islands. A gas with a calculated vapour pressure counts as volatile above 1e-4 Pa, a sharp switch that can itself start or stop the growth. Only this cycle's own layers lend their curves, so another cycle on this face may crowd the same fragment differently. A molecule that may lie on top of the layer takes almost no room, so one that evaporates slowly can pile up past a layer. A metal complex's saddle is raised as its reactants are, and any other by the mean of its two sides. There are no hydrogen bonds between unlike species, so NH3 and H2O are hindered too much. In 5678 of our rev-vdW-DF2 calculations of a fragment or a saddle in a layer of another, made after this rule was chosen, the mean rise was 0.52 eV, and 0.80 eV by this rule, whose mean error was 0.50 eV (77% of the rises' mean size). 40% of those layers were of O, CO, Cl or F, and 75% on pure metals. A full layer can jam, since a step's products need their whole size in it, which can give a false lack of growth. Growth can be very sensitive to those sizes: making one residue 7% smaller cut one cycle's a hundredfold, and giving fragments that differ only in H their own sizes, in place of one, moved some onsets by over 200 K, in several functionals alike. The model also assumes that H crowds only H, that bare metal atoms crowd only each other, that a co-reactant's own O, N, halogen, Si, B, Al or Zn species crowd only each other (but for O beside a halide or oxide precursor), and that all the rest crowd each other. In DFT's layers those groups do crowd each other. The assumption stands in for a real layer's defects and for reactions on top of it, so the groups' amounts can add up to more than a real face holds. One further run has a single group. Where a layer was calculated in two cells, and its lone fragment binds more strongly in the wider one than in the narrower, that gain is left out, as is any smaller repulsion. Here an adsorbed metal atom with two or more O and nothing else is crowded as those O are, since by its footprint it would take the place of a layer of O. DFT's few cells of such oxides among O crowd them less than that, so their escape may be underestimated."}, "checks_against_measurements": ["This model missed our pass mark against published processes (70% of each outcome right, and temperatures within 50 K, better than guessing their median and 75% in order). So did an earlier version, whose cases guided its changes. It ran at its own doses, on flat faces, and is fitted to no case, but wasn't built blind to any. Growth counted, self-limited or not, at any temperature that the paper tried, unless one foreign solid stayed favoured. The figures are rev-vdW-DF2's. Its new cases are too few for a pass. Of 6 processes that grew the metal, it grew it in 3, but all of those are just old cases with one more dose. In 6 that grew an oxide or a nitride, it grew no metal, but nothing else either. For 7 precursors, its temperatures of decomposition were a mean 219 K from the published ones (42% of the absolute temperature; +162 K with its sign), or 120 K (23%; +40 K) if their carbon can become graphite, against 85 K for guessing their median. Many of the published ones are only upper bounds, and one is disputed. On the old cases, which are no test of the changes, it grew the metal in 19 of the 24 that did (RPBE in 4, and rev-vdW-DF2 in 2 if every adsorbate crowds every other), and wrongly in 3 of the 11 that didn't. It was off by 78 K (16%; +58 K) in 18 lowest reported temperatures of growth, against 47 K for guessing, and by 267 K (50%; +255 K) in 8 of decomposition, or 126 K (24%; +37 K) with graphite, against 86 K. Temperatures outside 50 to 650 °C count as those ends, and without graphite 9 of the 15 precursors didn't decompose below 650 °C. Most of the processes that grew the metal burn the ligands of Ru, Rh or Ir, and none confirms the model's growth from a chloride, or of a silicide or an aluminide.", "The model also missed our pass mark on published processes for Co, Cu, Ni, Pt, W and four nitrides, with no silicide or aluminide among them. They were listed beforehand, but the model was then changed after runs on closely related cycles, and a few weren't calculated. In rev-vdW-DF2 it grew the metal in 13 of 15 that did (7 if every adsorbate crowds every other, and 4 in RPBE), though two of those were only a Cu precursor's own decomposition. The count stayed at 13 until more of nitrogen's steps were added, which made it 14, but that came after these results had been seen, so the gain is no test. It grew the metal in just 2 of 12 more that had been set aside as poorer tests. It grew a conducting nitride in 2 of 10 that did, and only from 450 °C. Of 28 that gave an oxide, another nitride or nothing, it wrongly grew the conductor in 11 (4 with that crowding), and nothing in 14. With O₂ or O₃ as the only co-reactant, all 12 processes of Co, Cu, Ni and W really gave oxides, but it gave the metal in 7. It was off by a mean 122 K (23% of the absolute temperature; +89 K with its sign) in 11 lowest reported temperatures of growth, most of all on the nitrides, against 79 K for guessing their median. In 11 temperatures of decomposition, many only bounds and none on Cu or Ni, it was off by 264 K (51%; +264 K), or 135 K (26%; +84 K) with graphite, against 66 K. Those figures count as 650 °C the 2 that didn't grow below that, and the 7 that didn't decompose (1 with graphite).", "Against the tabulated enthalpies of 26 whole reactions of 12 precursors (halides, carbonyls and RuO₄), for each molecule of precursor, the mean absolute error was 1.57 eV (47% of the mean size) in rev-vdW-DF2, 1.59 (47%) in r²SCAN+rVV10, 1.94 (57%) in optB88-vdW and 1.76 (52%) in RPBE. Every one was too far uphill in every method, so the methods' spread doesn't show this error. VASP repeated three of them in all but RPBE, and was a further 0.05 to 0.36 eV uphill (2% to 13% of the error). In rev-vdW-DF2, 93 differences between them of over 0.3 eV (5.1 on average) were 15% off, and 95% had the right sign. So rev-vdW-DF2 missed our pass mark (0.5 eV and 15%). For 3 that burn two precursors' ligands, the mean absolute error was 5.53 eV (8.9% of the mean size) in rev-vdW-DF2, 4.46 (7.1%) in r²SCAN+rVV10, 5.67 (9.1%) in optB88-vdW and 4.88 (7.8%) in RPBE. So rev-vdW-DF2 missed our pass mark (the same).", "Against 15 barriers of small molecules on Ru, Rh, Ir and NiAl, derived from measurements (three are those of functionals that match molecular beams, one of them RPBE), the mean absolute error was 0.41 eV (46% of the mean size) in rev-vdW-DF2, 0.50 (55%) in r²SCAN+rVV10, 0.35 (39%) in optB88-vdW and 0.16 (18%) in RPBE. On average rev-vdW-DF2 put the 7 from the gas 0.56 eV (77%) too low, the 5 splittings on the surface 0.29 eV (31%) too low and the 3 recombinations 0.28 eV (22%) too high. In rev-vdW-DF2, 29 differences between them of over 0.2 eV (0.87 on average) were 58% off, and 86% had the right sign. So rev-vdW-DF2 missed our pass mark (0.2 eV and 25%, with differences under 50% off and 85% right in sign). RPBE met it. Trends between faces are barely tested. No measured case had a halogen, a precursor or a large ligand, or was on Mo or a silicide.", "Against 9 binding energies of H, O and small molecules on Ru, Rh and Ir, derived from measurements, the mean absolute error was 0.33 eV (29% of the mean size) in rev-vdW-DF2, 0.49 (43%) in r²SCAN+rVV10, 0.33 (29%) in optB88-vdW and 0.29 (25%) in RPBE. In rev-vdW-DF2, all of them were too strong. RPBE's error is mostly that of NH₃ and two alkanes, which it binds too weakly or not at all. In rev-vdW-DF2, 7 differences between them of over 0.2 eV (0.61 on average) were 25% off, and 100% had the right sign. So rev-vdW-DF2 missed our pass mark (0.2 eV and 25%, with differences under 50% off and 85% right in sign). Trends between faces are barely tested. No measured case had a halogen, a precursor or a large ligand, or was on Mo or a compound."], "this_network": {"fragments": 78, "steps": {"with a saddle": 140, "with no saddle on their lowest proposed path": 2, "with an estimated top": 3}, "layers": 11}, "how_steps_are_given": "Each functional's list is the reaction energy and the barrier (electronic, in eV), and log10 of the rate constant per second at 200, 300 and 400 °C. All are for the bare face, and count from reactants that lie apart, so crowding changes them. A rate is the constant times each reactant's coverage, and a landing's is for one site at its dose's pressure. The bonds and the prefactor are rev-vdW-DF2's, and the prefactor goes with the electronic barrier at 300 °C. The lists of fastest steps rank only scissions, chosen transfers and desorption, and not additions or most other reverse steps, which may be faster.", "cycle": {"simulation": "rev-vdW-DF2's at 225 °C", "outcome": "self-limited growth", "its last cycle's balance for each Ru atom, to two figures, without traces but with side reactions, which an endless supply of gas can make huge": "Ru(dmbd)(CO)3(g) + 8.4 O2(g) → Ru(s) + 6 CO2(g) + 3 CO(g) + 0.15 H2(g) + 4.8 H2O(g)", "route": "One closed route along that cycle's net flows, for one unit of Ru. Others run beside it, so its net reaction needn't be the balance. On balance this route takes up no H2.", "net": {"reaction": "Ru(dmbd)(CO)3(g) + 17/2 O2(g) → Ru(s) + 6 CO2(g) + 3 CO(g) + 5 H2O(g)", "electronic energy, and free energy at 200, 300 and 400 °C with each gas at 1 bar, in eV": {"rev-vdW-DF2": [-32.28, -35.12, -35.72, -36.31], "r²SCAN+rVV10": [-31.72, -34.56, -35.16, -35.75], "optB88-vdW": [-32.28, -35.13, -35.73, -36.32], "RPBE": [-32.06, -34.9, -35.5, -36.09]}, "agreement": "The functionals agree on the sign at 300 °C, where they differ by up to 0.57 eV, or 2% of its mean size.", "by_other_methods": {"about": "Enthalpy at 298 K, partly from measurement. The gases and the solid's free atoms are in each method, in Gaussians, with rev-vdW-DF2's vibrations. The atoms condense by their elements' measured enthalpies of sublimation (CRC Handbook, 2000), and a compound forms from its elements in rev-vdW-DF2. It has no spin–orbit coupling, whose lowering of a heavy atom would put deposition further downhill. No rate or simulation uses it. Against the tabulated enthalpies of 12 reductions of gaseous halides and oxides by H₂, the mean absolute error was 0.46 eV (20% of the mean size) in ωB97M-V, 0.55 (23%) in ωB97M(2) and 0.35 (15%) in CCSD(T). So ωB97M-V missed our pass mark (0.5 eV and 15%). On the 26 reactions by which the slabs' methods were checked, the mean absolute error was 0.72 eV (21% of the mean size) in ωB97M-V, 0.85 (25%) in ωB97M(2) and 0.32 (9.4%) in CCSD(T). On the 3 that burn ligands, the mean absolute error was 1.68 eV (2.7% of the mean size) in ωB97M-V, 1.68 (2.7%) in ωB97M(2) and 0.32 (2.1%) in CCSD(T) (on the 1 that gave a value). No scored case had Rh or Ir.", "enthalpy_at_25_°C_eV": {"CCSD(T)": -35.46, "ωB97M-V": -35.25, "ωB97M(2)": -34.48}}}, "doses": [{"dose": "Ru(dmbd)(CO)3", "sum": "Ru(dmbd)(CO)3(g) → Ru(s) + 2 CHCC* + 3 CO(g) + 4 H2(g)", "steps": [{"step": "Ru(dmbd)(CO)3(g) → Ru(dmbd)(CO)3*", "rev-vdW-DF2": [-4.44, 0.0, 3.7, 3.7, 3.6], "r²SCAN+rVV10": [-5.17, 0.0, 3.7, 3.7, 3.6], "optB88-vdW": [-4.16, 0.0, 3.7, 3.7, 3.6], "RPBE": [-1.48, 0.0, 3.7, 3.7, 3.6]}, {"step": "Ru(dmbd)(CO)3* → Ru(CH3C(CH)C(CH2)CH3)(CO)3* + H*", "rev-vdW-DF2": [-0.53, 0.3, 11.3, 11.6, 11.9], "r²SCAN+rVV10": [-0.51, 0.32, 11.1, 11.5, 11.8], "optB88-vdW": [-0.48, 0.36, 10.7, 11.1, 11.5], "RPBE": [-0.52, 0.31, 11.2, 11.6, 11.9], "bonds_at_the_saddle": "C–H 1.55 Å", "log10_prefactor": 14.3}, {"step": "Ru(CH3C(CH)C(CH2)CH3)(CO)3* → Ru(CO)3* + CH3C(CH)C(CH2)CH3*", "rev-vdW-DF2": [-0.28, 0.26, 9.6, 9.9, 10.2], "r²SCAN+rVV10": [-0.39, 0.19, 10.3, 10.5, 10.7], "optB88-vdW": [-0.14, 0.3, 9.0, 9.5, 9.8], "RPBE": [-0.14, 0.3, 9.1, 9.5, 9.9], "bonds_at_the_saddle": "Ru–C 2.91 Å", "log10_prefactor": 12.2}, {"step": "CH3C(CH)C(CH2)CH3* → CH3C(CH)C(CH)CH3* + H*", "rev-vdW-DF2": [-0.57, 0.3, 10.6, 11.0, 11.3], "r²SCAN+rVV10": [-0.65, 0.31, 10.4, 10.9, 11.2], "optB88-vdW": [-0.48, 0.33, 10.3, 10.8, 11.1], "RPBE": [-0.52, 0.28, 10.8, 11.2, 11.5], "bonds_at_the_saddle": "C–H 1.56 Å", "log10_prefactor": 13.7}, {"step": "CH3C(CH)C(CH)CH3* → CH3C(C)C(CH)CH3* + H*", "rev-vdW-DF2": [-0.65, 0.3, 10.9, 11.3, 11.6], "r²SCAN+rVV10": [-0.7, 0.3, 10.9, 11.3, 11.7], "optB88-vdW": [-0.59, 0.32, 10.7, 11.1, 11.5], "RPBE": [-0.66, 0.29, 11.0, 11.4, 11.7], "bonds_at_the_saddle": "C–H 1.59 Å", "log10_prefactor": 14.0}, {"step": "CH3C(C)C(CH)CH3* → CH3C(C)C(C)CH3* + H*", "rev-vdW-DF2": [-0.52, 0.43, 9.8, 10.4, 10.9], "r²SCAN+rVV10": [-0.61, 0.46, 9.5, 10.2, 10.7], "optB88-vdW": [-0.46, 0.44, 9.6, 10.3, 10.8], "RPBE": [-0.47, 0.4, 10.1, 10.7, 11.1], "bonds_at_the_saddle": "C–H 1.64 Å", "log10_prefactor": 14.2}, {"step": "CH3C(C)C(C)CH3* → CH3C(C)C(C)CH2* + H*", "rev-vdW-DF2": [0.09, 0.85, 4.7, 6.0, 7.0], "r²SCAN+rVV10": [0.02, 0.86, 4.7, 6.0, 7.0], "optB88-vdW": [0.19, 0.93, 3.9, 5.4, 6.4], "RPBE": [0.35, 0.97, 3.4, 5.0, 6.1], "bonds_at_the_saddle": "C–H 1.52 Å", "log10_prefactor": 13.5}, {"step": "CH3C(C)C(C)CH2* → CH3C(C)C(C)CH* + H*", "rev-vdW-DF2": [0.01, 0.69, 7.3, 8.4, 9.1], "r²SCAN+rVV10": [-0.06, 0.69, 7.3, 8.4, 9.1], "optB88-vdW": [0.14, 0.8, 6.1, 7.4, 8.3], "RPBE": [0.12, 0.79, 6.3, 7.5, 8.4], "bonds_at_the_saddle": "C–H 1.65 Å", "log10_prefactor": 14.4}, {"step": "CH3C(C)C(C)CH* → CH2C(C)C(C)CH* + H*", "rev-vdW-DF2": [-0.25, 0.52, 8.2, 8.9, 9.4], "r²SCAN+rVV10": [-0.32, 0.52, 8.2, 8.9, 9.5], "optB88-vdW": [-0.15, 0.62, 7.1, 8.0, 8.7], "RPBE": [-0.04, 0.72, 6.1, 7.2, 8.0], "bonds_at_the_saddle": "C–H 1.53 Å", "log10_prefactor": 13.5}, {"step": "CH2C(C)C(C)CH* → CH2CC* + CHCC*", "rev-vdW-DF2": [-0.16, 0.86, 5.0, 6.5, 7.6], "r²SCAN+rVV10": [-0.31, 0.87, 4.9, 6.4, 7.5], "optB88-vdW": [-0.21, 0.84, 5.1, 6.7, 7.7], "RPBE": [-0.28, 0.86, 5.0, 6.5, 7.6], "bonds_at_the_saddle": "C–C 2.05 Å", "log10_prefactor": 14.1}, {"step": "Ru(CO)3* → Ru(CO)2* + CO*", "rev-vdW-DF2": [-0.7, 0.04, 12.7, 12.8, 12.9], "r²SCAN+rVV10": [-0.81, 0.02, 13.0, 13.1, 13.1], "optB88-vdW": [-0.61, 0.0, 13.0, 13.1, 13.1], "RPBE": [-0.59, 0.0, 13.0, 13.1, 13.1], "bonds_at_the_saddle": "Ru–C 2.80 Å", "log10_prefactor": 13.2}, {"step": "Ru(CO)2* → Ru(CO)* + CO*", "rev-vdW-DF2": [-0.04, 0.39, 9.2, 9.9, 10.4], "r²SCAN+rVV10": [0.04, 0.43, 8.7, 9.5, 10.1], "optB88-vdW": [-0.06, 0.31, 9.9, 10.5, 11.0], "RPBE": [-0.16, 0.25, 10.6, 11.1, 11.4], "bonds_at_the_saddle": "Ru–C 3.05 Å", "log10_prefactor": 13.3}, {"step": "CH2CC* → CHCC* + H*", "rev-vdW-DF2": [-0.24, 0.49, 9.4, 10.1, 10.6], "r²SCAN+rVV10": [-0.31, 0.49, 9.4, 10.1, 10.6], "optB88-vdW": [-0.12, 0.59, 8.3, 9.2, 9.8], "RPBE": [-0.1, 0.61, 8.2, 9.1, 9.7], "bonds_at_the_saddle": "C–H 1.56 Å", "log10_prefactor": 14.4}, {"step": "Ru(CO)* → Ru* + CO*", "rev-vdW-DF2": [-0.08, 0.18, 10.7, 11.1, 11.4], "r²SCAN+rVV10": [-0.01, 0.2, 10.5, 10.9, 11.2], "optB88-vdW": [-0.09, 0.08, 11.8, 12.0, 12.1], "RPBE": [-0.09, 0.04, 12.2, 12.3, 12.4], "bonds_at_the_saddle": "Ru–C 2.91 Å", "log10_prefactor": 12.7}, {"step": "CO* → CO(g)", "times": "3", "rev-vdW-DF2": [2.19, 2.19, -6.9, -2.9, -0.2], "r²SCAN+rVV10": [2.37, 2.37, -8.8, -4.5, -1.5], "optB88-vdW": [2.07, 2.07, -5.6, -1.8, 0.7], "RPBE": [1.63, 1.63, -0.9, 2.0, 4.0], "log10_prefactor": 16.3}, {"step": "2 H* → H2*, with no saddle by assumption", "times": "4", "note": "Many starts of H2* fell apart as they relaxed on the learned potential PET-MAD, so the simulation lets it split and rejoin with no saddle, beside any path that has one. DFT didn't test that.", "reaction_energy_eV": {"rev-vdW-DF2": 0.81, "r²SCAN+rVV10": 0.92, "optB88-vdW": 0.74, "RPBE": 0.74}}, {"step": "H2* → H2(g)", "times": "4", "rev-vdW-DF2": [0.53, 0.53, 9.0, 9.9, 10.5], "r²SCAN+rVV10": [0.68, 0.68, 7.4, 8.6, 9.4], "optB88-vdW": [0.47, 0.47, 9.6, 10.4, 10.9], "RPBE": [0.32, 0.32, 11.3, 11.8, 12.1], "log10_prefactor": 14.6}, {"step": "Ru* → Ru(s)", "reaction_energy_eV": {"rev-vdW-DF2": -0.82, "r²SCAN+rVV10": -0.86, "optB88-vdW": -0.75, "RPBE": -0.7}}]}, {"dose": "O2", "sum": "2 CHCC* + 17/2 O2(g) → 6 CO2(g) + H2O(g) + 4 O*", "steps": [{"step": "CHCC* → CHC* + C*", "times": "2", "rev-vdW-DF2": [-0.85, 0.91, 3.7, 5.3, 6.5], "r²SCAN+rVV10": [-0.99, 0.87, 4.2, 5.7, 6.8], "optB88-vdW": [-0.73, 1.04, 2.4, 4.3, 5.6], "RPBE": [-0.79, 0.96, 3.2, 4.9, 6.1], "bonds_at_the_saddle": "C–C 1.82 Å", "log10_prefactor": 13.4}, {"step": "O2(g) → O2*", "times": "17/2", "rev-vdW-DF2": [-2.42, 0.0, 5.2, 5.1, 5.1], "r²SCAN+rVV10": [-2.37, 0.0, 5.2, 5.1, 5.1], "optB88-vdW": [-2.47, 0.0, 5.2, 5.1, 5.1], "RPBE": [-1.76, 0.0, 5.2, 5.1, 5.1]}, {"step": "O2* → 2 O*, with no saddle by assumption", "times": "17/2", "note": "Many starts of O2* fell apart as they relaxed on the learned potential PET-MAD, so the simulation lets it split and rejoin with no saddle, beside any path that has one. DFT didn't test that.", "reaction_energy_eV": {"rev-vdW-DF2": -3.86, "r²SCAN+rVV10": -4.11, "optB88-vdW": -3.81, "RPBE": -3.61}}, {"step": "CHC* + O* → CHCO*", "times": "2", "rev-vdW-DF2": [0.94, 1.72, -5.5, -2.3, -0.1], "r²SCAN+rVV10": [0.98, 1.86, -7.0, -3.6, -1.1], "optB88-vdW": [0.91, 1.64, -4.6, -1.6, 0.6], "RPBE": [0.93, 1.72, -5.6, -2.4, -0.1], "bonds_at_the_saddle": "C–O 1.89 Å", "log10_prefactor": 12.8}, {"step": "CHCO* → CO* + CH*", "times": "2", "rev-vdW-DF2": [-1.21, 0.44, 8.9, 9.8, 10.3], "r²SCAN+rVV10": [-1.23, 0.53, 8.0, 9.0, 9.6], "optB88-vdW": [-1.2, 0.41, 9.2, 10.0, 10.5], "RPBE": [-1.37, 0.18, 11.7, 12.1, 12.3], "bonds_at_the_saddle": "C–C 1.73 Å", "log10_prefactor": 13.6}, {"step": "CH* + O* → HCO*", "times": "2", "rev-vdW-DF2": [1.33, 1.9, -7.3, -3.7, -1.2], "r²SCAN+rVV10": [1.44, 2.04, -8.8, -5.0, -2.3], "optB88-vdW": [1.26, 1.81, -6.4, -3.0, -0.6], "RPBE": [1.3, 1.89, -7.3, -3.7, -1.2], "bonds_at_the_saddle": "C–O 1.90 Å", "log10_prefactor": 12.9}, {"step": "HCO* → CO* + H*", "times": "2", "rev-vdW-DF2": [-0.67, 0.53, 9.0, 9.8, 10.4], "r²SCAN+rVV10": [-0.71, 0.48, 9.5, 10.3, 10.8], "optB88-vdW": [-0.6, 0.59, 8.3, 9.2, 9.9], "RPBE": [-0.81, 0.52, 9.1, 9.9, 10.5], "bonds_at_the_saddle": "C–H 1.49 Å", "log10_prefactor": 14.5}, {"step": "C* + O* → CO*", "times": "2", "rev-vdW-DF2": [0.78, 2.29, -10.9, -6.7, -3.7], "r²SCAN+rVV10": [0.95, 2.45, -12.6, -8.1, -4.9], "optB88-vdW": [0.69, 2.28, -10.8, -6.6, -3.6], "RPBE": [0.52, 2.25, -10.5, -6.4, -3.4], "bonds_at_the_saddle": "C–O 1.76 Å", "log10_prefactor": 13.4}, {"step": "CO* + O* → CO2*", "times": "6", "rev-vdW-DF2": [1.28, 1.52, -3.3, -0.5, 1.5], "r²SCAN+rVV10": [1.24, 1.58, -4.0, -1.0, 1.0], "optB88-vdW": [1.27, 1.46, -2.7, 0.1, 2.0], "RPBE": [1.4, 1.51, -3.2, -0.4, 1.6], "bonds_at_the_saddle": "C–O 1.68 Å", "log10_prefactor": 12.9}, {"step": "CO2* → CO2(g)", "times": "6", "rev-vdW-DF2": [0.86, 0.86, 7.4, 9.0, 10.1], "r²SCAN+rVV10": [1.14, 1.14, 4.4, 6.5, 8.0], "optB88-vdW": [0.79, 0.79, 8.1, 9.6, 10.6], "RPBE": [-0.15, 0.0, 13.0, 13.1, 13.1], "log10_prefactor": 16.5}, {"step": "H* + O* → OH*", "times": "2", "rev-vdW-DF2": [0.59, 1.33, -0.3, 2.1, 3.8], "r²SCAN+rVV10": [0.61, 1.43, -1.4, 1.2, 3.0], "optB88-vdW": [0.55, 1.32, -0.2, 2.1, 3.8], "RPBE": [0.6, 1.34, -0.4, 2.0, 3.7], "bonds_at_the_saddle": "O–H 1.35 Å", "log10_prefactor": 13.8}, {"step": "2 OH* → H2O* + O*", "rev-vdW-DF2": [0.23, 0.61, 6.4, 7.5, 8.3], "r²SCAN+rVV10": [0.36, 0.72, 5.2, 6.5, 7.4], "optB88-vdW": [0.21, 0.56, 6.9, 7.9, 8.6], "RPBE": [-0.07, 0.46, 8.0, 8.8, 9.4], "bonds_at_the_saddle": "O–H 1.05 Å, H–O 1.48 Å", "log10_prefactor": 12.8}, {"step": "H2O* → H2O(g)", "rev-vdW-DF2": [0.65, 0.65, 8.6, 9.6, 10.3], "r²SCAN+rVV10": [0.78, 0.78, 7.3, 8.5, 9.4], "optB88-vdW": [0.66, 0.66, 8.5, 9.6, 10.2], "RPBE": [0.26, 0.26, 12.8, 13.1, 13.1], "log10_prefactor": 15.4}]}, {"dose": "H2", "sum": "4 H2(g) + 4 O* → 4 H2O(g)", "steps": [{"step": "H2(g) → H2*", "times": "4", "rev-vdW-DF2": [-0.53, 0.0, 5.8, 5.7, 5.7], "r²SCAN+rVV10": [-0.68, 0.0, 5.8, 5.7, 5.7], "optB88-vdW": [-0.47, 0.0, 5.8, 5.7, 5.7], "RPBE": [-0.32, 0.0, 5.8, 5.7, 5.7]}, {"step": "H2* → 2 H*, with no saddle by assumption", "times": "4", "note": "Many starts of H2* fell apart as they relaxed on the learned potential PET-MAD, so the simulation lets it split and rejoin with no saddle, beside any path that has one. DFT didn't test that.", "reaction_energy_eV": {"rev-vdW-DF2": -0.81, "r²SCAN+rVV10": -0.92, "optB88-vdW": -0.74, "RPBE": -0.74}}, {"step": "H* + O* → OH*", "times": "8", "values": "as above"}, {"step": "2 OH* → H2O* + O*", "times": "4", "values": "as above"}, {"step": "H2O* → H2O(g)", "times": "4", "values": "as above"}]}]}, "competing_reactions": {"fastest_steps_of_each_reactant_and_ligand": {"Ru(dmbd)(CO)3*": [{"step": "Ru(dmbd)(CO)3* → Ru(dmbd)(CO)2* + CO*", "rev-vdW-DF2": [-0.62, 0.03, 12.5, 12.6, 12.6], "r²SCAN+rVV10": [-0.6, 0.03, 12.5, 12.5, 12.6], "optB88-vdW": [-0.59, 0.01, 12.7, 12.7, 12.7], "RPBE": [-0.86, 0.0, 13.0, 13.1, 13.1], "bonds_at_the_saddle": "Ru–C 2.38 Å", "log10_prefactor": 12.8}, {"step": "Ru(dmbd)(CO)3* → Ru(CH3C(CH)C(CH2)CH3)(CO)3* + H*", "values": "as above"}, {"step": "Ru(dmbd)(CO)3* → Ru(CO)3* + dmbd*", "note": "Its top isn't a converged saddle, but is held where a learned potential's was.", "rev-vdW-DF2": [-0.37, 0.6, 8.5, 9.6, 10.4], "r²SCAN+rVV10": [-0.34, 0.65, 8.0, 9.2, 10.0], "optB88-vdW": [-0.35, 0.55, 9.1, 10.1, 10.8], "RPBE": [-0.43, 0.56, 9.0, 10.0, 10.7], "log10_prefactor": 14.9}, {"step": "Ru(dmbd)(CO)3* → Ru(dmbd)(CO)3(g)", "rev-vdW-DF2": [4.44, 4.44, -27.5, -19.1, -13.3], "r²SCAN+rVV10": [5.17, 5.17, -35.3, -25.5, -18.7], "optB88-vdW": [4.16, 4.16, -24.6, -16.7, -11.2], "RPBE": [1.48, 1.48, 4.0, 6.9, 8.9], "log10_prefactor": 19.9}], "O2*": [{"step": "O2* → 2 O*", "note": "Its lowest proposed path had no saddle. Any further barrier is the height of a pose on that path over the lowest one.", "rev-vdW-DF2": [-3.86, 0.0, 13.0, 13.1, 13.1], "r²SCAN+rVV10": [-4.11, 0.0, 13.0, 13.1, 13.1], "optB88-vdW": [-3.81, 0.0, 13.0, 13.1, 13.1], "RPBE": [-3.61, 0.0, 13.0, 13.1, 13.1], "log10_prefactor": 13.1}, {"step": "O2* → O2(g)", "rev-vdW-DF2": [2.42, 2.42, -9.1, -4.7, -1.7], "r²SCAN+rVV10": [2.37, 2.37, -8.6, -4.3, -1.3], "optB88-vdW": [2.47, 2.47, -9.6, -5.1, -2.0], "RPBE": [1.76, 1.76, -2.1, 1.1, 3.3], "log10_prefactor": 16.6}], "H2*": [{"step": "H2* → 2 H*", "rev-vdW-DF2": [-0.81, 0.03, 13.0, 13.1, 13.1], "r²SCAN+rVV10": [-0.92, 0.02, 13.0, 13.1, 13.1], "optB88-vdW": [-0.74, 0.05, 12.9, 12.9, 12.9], "RPBE": [-0.74, 0.04, 13.0, 13.0, 13.0], "bonds_at_the_saddle": "H–H 1.07 Å", "log10_prefactor": 13.3}, {"step": "H2* → H2(g)", "values": "as above"}], "dmbd*": [{"step": "dmbd* → CH3C(CH)C(CH2)CH3* + H*", "rev-vdW-DF2": [-0.45, 0.31, 11.8, 12.0, 12.2], "r²SCAN+rVV10": [-0.56, 0.27, 12.2, 12.4, 12.5], "optB88-vdW": [-0.27, 0.48, 9.9, 10.5, 11.0], "RPBE": [-0.24, 0.53, 9.4, 10.1, 10.6], "bonds_at_the_saddle": "C–H 1.57 Å", "log10_prefactor": 14.7}, {"step": "dmbd* + O* → CH3C(CH)C(CH2)CH3* + OH*", "rev-vdW-DF2": [0.15, 1.2, 2.1, 4.2, 5.6], "r²SCAN+rVV10": [0.05, 1.26, 1.6, 3.7, 5.2], "optB88-vdW": [0.28, 1.25, 1.6, 3.7, 5.2], "RPBE": [0.36, 1.28, 1.3, 3.5, 5.0], "bonds_at_the_saddle": "C–H 1.37 Å, H–O 1.36 Å", "log10_prefactor": 14.7}, {"step": "dmbd* → dmbd(g)", "rev-vdW-DF2": [2.74, 2.74, -10.8, -5.7, -2.1], "r²SCAN+rVV10": [3.13, 3.13, -14.9, -9.1, -5.0], "optB88-vdW": [2.61, 2.61, -9.3, -4.4, -1.1], "RPBE": [1.04, 1.04, 7.4, 9.3, 10.6], "log10_prefactor": 18.5}], "CO*": [{"step": "CO* → C* + O*", "rev-vdW-DF2": [-0.78, 1.51, -3.3, -0.5, 1.4], "r²SCAN+rVV10": [-0.95, 1.5, -3.2, -0.5, 1.4], "optB88-vdW": [-0.69, 1.59, -4.1, -1.3, 0.8], "RPBE": [-0.52, 1.73, -5.6, -2.5, -0.3], "bonds_at_the_saddle": "C–O 1.76 Å", "log10_prefactor": 12.7}, {"step": "CO* → CO(g)", "values": "as above"}]}, "the_precursor_alone": {"about": "One dose and purge of the precursor on the clean face at 400 °C, in rev-vdW-DF2's simulation.", "gases_given_off_less_taken_up_per_nm2": {"H2(g)": 11, "CO(g)": 8.2, "Ru(dmbd)(CO)3(g)": -2.7, "dmbd(g)": 0.11}, "left_on_each_nm2": {"CHCC*": 5.0, "C2*": 0.31}, "one_of_its_routes": "Ru(dmbd)(CO)3(g) → Ru(s) + 2 CHCC* + 3 CO(g) + 4 H2(g)", "steps": [{"step": "Ru(dmbd)(CO)3(g) → Ru(dmbd)(CO)3*", "values": "as above"}, {"step": "Ru(dmbd)(CO)3* → Ru(CH3C(CH)C(CH2)CH3)(CO)3* + H*", "values": "as above"}, {"step": "Ru(CH3C(CH)C(CH2)CH3)(CO)3* → Ru(CO)3* + CH3C(CH)C(CH2)CH3*", "values": "as above"}, {"step": "CH3C(CH)C(CH2)CH3* → CH3C(CH)C(CH)CH3* + H*", "values": "as above"}, {"step": "CH3C(CH)C(CH)CH3* → CH3C(C)C(CH)CH3* + H*", "values": "as above"}, {"step": "CH3C(C)C(CH)CH3* → CH3C(C)C(C)CH3* + H*", "values": "as above"}, {"step": "CH3C(C)C(C)CH3* → CH3C(C)C(C)CH2* + H*", "values": "as above"}, {"step": "CH3C(C)C(C)CH2* → CH3C(C)C(C)CH* + H*", "values": "as above"}, {"step": "CH3C(C)C(C)CH* → CH2C(C)C(C)CH* + H*", "values": "as above"}, {"step": "CH2C(C)C(C)CH* → CH2CC* + CHCC*", "values": "as above"}, {"step": "Ru(CO)3* → Ru(CO)2* + CO*", "values": "as above"}, {"step": "Ru(CO)2* → Ru(CO)* + CO*", "values": "as above"}, {"step": "CH2CC* → CHCC* + H*", "values": "as above"}, {"step": "Ru(CO)* → Ru* + CO*", "values": "as above"}, {"step": "CO* → CO(g)", "times": "3", "values": "as above"}, {"step": "2 H* → H2*, with no saddle by assumption", "times": "4", "values": "as above"}, {"step": "H2* → H2(g)", "times": "4", "values": "as above"}, {"step": "Ru* → Ru(s)", "values": "as above"}]}, "by_thermodynamics": {"about": "Each reactant's most favourable overall reaction by itself or with the film, whatever its rate, among the calculated solids and this network's gases, by rev-vdW-DF2's free energy at 300 °C.", "Ru(dmbd)(CO)3": {"reaction": "Ru(dmbd)(CO)3(g) → Ru(s) + 5 C(s) + 3/2 CO2(g) + 5/2 CH4(g)", "electronic energy, and free energy at 200, 300 and 400 °C with each gas at 1 bar, in eV": {"rev-vdW-DF2": [-3.3, -4.96, -5.27, -5.58], "r²SCAN+rVV10": [-3.36, -5.02, -5.33, -5.63], "optB88-vdW": [-3.24, -4.9, -5.21, -5.51], "RPBE": [-2.76, -4.42, -4.73, -5.03]}, "agreement": "The functionals agree on the sign at 300 °C, where they differ by up to 0.60 eV, or 12% of its mean size."}, "O2": {"reaction": "Ru(s) + O2(g) → RuO2(s)", "electronic energy, and free energy at 200, 300 and 400 °C with each gas at 1 bar, in eV": {"rev-vdW-DF2": [-3.52, -2.56, -2.37, -2.18], "r²SCAN+rVV10": [-3.73, -2.77, -2.58, -2.4], "optB88-vdW": [-3.79, -2.83, -2.64, -2.45], "RPBE": [-2.5, -1.54, -1.35, -1.16]}, "agreement": "The functionals agree on the sign at 300 °C, where they differ by up to 1.29 eV, or 58% of its mean size."}, "H2": "none"}, "decomposition_in_the_gas": {"method": "Single points in Gaussian bases in our DFT code, on PBE0-D3(BJ) structures, for the single steps that a search with the learned potential OrbMol-v2 found likeliest. Saddles have transition-state theory's rates, and bonds that break without one a ceiling, from rejoining at every collision. The rates are for 10 Pa of the vapour in 100 Pa of N2, and are forward ones alone, so less is lost where the products rejoin. Surfaces, chains and routes of several steps aren't counted, and can be far faster. Against 5 measured rates of silanes' and aluminium alkyls' eliminations at high pressure, the rates were off by a mean factor of 18.1 in ωB97M-V, 19.8 in PBE0-D3(BJ) and 86.0 in r²SCAN-D4. As free-energy barriers, in ωB97M-V, 8 differences between them of over 0.2 eV (0.68 on average) were 29% off, and 100% had the right sign. So ωB97M-V missed our pass mark (tenfold, with differences under 50% off and 85% right in sign). No transition metal's rate was checked, nor the slowing at low pressure. These rates aren't in the simulation.", "Ru(dmbd)(CO)3": {"fastest_at_400_°C": "Ru(dmbd)(CO)3 → Ru(dmbd)(CO)2 + CO", "log10 of a ceiling on the calculated channels' forward rate per second at 200, 300 and 400 °C": {"ωB97M-V": [0.7, 3.8, 5.8], "PBE0-D3(BJ)": [-1.4, 2.1, 4.5], "r²SCAN-D4": [-1.9, 1.7, 4.2], "ωB97M(2)": [-1.0, 2.4, 4.8], "CCSD(T)": [0.2, 3.4, 5.5]}}, "O2": {"fastest_at_400_°C": "O2 → 2 O", "log10 of a ceiling on the calculated channels' forward rate per second at 200, 300 and 400 °C": {"ωB97M-V": [-48.3, -38.7, -32.0], "PBE0-D3(BJ)": [-49.1, -39.4, -32.5], "r²SCAN-D4": [-51.4, -41.2, -34.1], "ωB97M(2)": [-47.9, -38.4, -31.7], "CCSD(T)": [-45.8, -36.6, -30.2]}}, "H2": {"fastest_at_400_°C": "H2 → 2 H", "log10 of a ceiling on the calculated channels' forward rate per second at 200, 300 and 400 °C": {"ωB97M-V": [-39.8, -31.6, -25.8], "PBE0-D3(BJ)": [-38.0, -30.1, -24.5], "r²SCAN-D4": [-39.4, -31.3, -25.6], "ωB97M(2)": [-39.8, -31.6, -25.8], "CCSD(T)": [-40.2, -31.9, -26.1]}}}}, "simulated_growth": {"about": "Simulated every 25 °C. Growth is the metal's atoms a nm² in the last cycle, and counts from 0.15. It's unlimited, as in chemical vapour deposition, if it's over 30 or if a dose of the precursor by itself still deposits over a quarter as much after 200 to 1,900 s of it, on the shared steps, which lack any traps or routes that this cycle's add. That deposit may then still be changing, by tenfold or more. What one reactant deposits otherwise is named at about that share, and etching is a net loss of the metal. Such rates assume an endless supply of gas. Self-limited growth needn't be saturated, since the cycle may clear the residues that stop a reactant by itself. A window is where growth is self-limited, the metal's share of the deposit is within 9 at.% of the film's, the precursor doesn't go on depositing with its residues, and no foreign solid is named. One is named only if it's favoured at the end of every dose (in unlimited growth, of the precursor's), among the elements and the incomplete set of compounds, nearly all binary, that were calculated. The face also has to hold over one atom a nm² of each of its foreign elements, even if only in whole ligands, so a solid may be favoured within a window too. Of several, the one that gains most for each of its atoms is named, though another may be more stable. Where the cycles swing, and no solid passes that test in all of them, one that passes it in over half of them is named. All four functionals put every checked deposition from a halide, a carbonyl or RuO4 too far uphill, by about half of its enthalpy's mean size, so a lack of growth, or etching, may be false even where they agree.", "doubt": "As the precursor lands, a ligand already lets go of much of its hold on the metal, so its binding includes that, and its first barriers aren't those of the whole molecule. Whether a search finds such a form is partly chance, and can make similar precursors' binding differ by over 2 eV. The precursor's carbon has no sink in the model's main runs, so any that stays shuts the face, and limits the growth by assumption. A lack of deposition by the precursor alone, or a window's upper end, is therefore no sign that it's stable. In the other limit, if its carbon can also become graphite with no barrier, which may be too easy, the precursor alone first goes on depositing at 275 °C in rev-vdW-DF2. Only bare C atoms and chains become graphite, so any other fragments can jam the face, and delay that by over 100 K. RuO3 leaves as fast as its vapour pressure in the model allows at 625 to 650 °C in r²SCAN+rVV10. That rate is an upper bound, and the pressure can be several powers of ten off, so any etching, onset or end of growth there is unsure. At 150 to 200 °C in rev-vdW-DF2; 175 to 225 °C in r²SCAN+rVV10; 75 and 150 to 225 °C in optB88-vdW; 100 °C in RPBE the cycles don't settle, but swing, and their mean is given. Such swings need the model's uniform layer, and may not be real. Near or below the simulated amounts of O*, DFT's layers rebuild the face or react, so their saturation is unsure, and a real face may go on reacting.", "rev-vdW-DF2": {"outcomes": {"50 to 625 °C": "self-limited growth", "650 °C": "etching"}, "°C": [100, 150, 200, 250, 300, 350, 400], "Ru in a cycle": [1.6, 1.3, 1.4, 2.6, 2.7, 2.9, 3.0], "Ru from the precursor alone, with no sink for its carbon": [0, 0, 0, 0, 0, 0, 0], "Ru from the precursor alone, if its residues can form solids, and its carbon graphite, with no barrier": [0, 0, 0, 0.0083, 2.7, 3.6, 15], "where_the_layer_swings_from_cycle_to_cycle_so_that_the_last_ones'_mean_is_given": "150 to 200 °C", "C left in broken ligands by its first dose": [10, 16, 16, 16, 16, 16, 16]}, "r²SCAN+rVV10": {"outcomes": {"50 °C": "no growth of Ru", "75 to 650 °C": "self-limited growth"}, "°C": [100, 150, 200, 250, 300, 350, 400], "Ru in a cycle": [1.5, 2.2, 1.4, 2.6, 2.6, 2.7, 2.8], "Ru from the precursor alone, with no sink for its carbon": [0.0064, 0, 0, 0, 0, 0, 0], "Ru from the precursor alone, if its residues can form solids, and its carbon graphite, with no barrier": [0.0064, 0, 0, 0, 2.7, 3.0, 7.4], "where_the_layer_swings_from_cycle_to_cycle_so_that_the_last_ones'_mean_is_given": "175 to 225 °C", "C left in broken ligands by its first dose": [9.1, 13, 16, 16, 16, 16, 16], "at_50_°C_where_the_cycles_give_no_growth": {"left_on_each_nm2": {"H*": 13, "O*": 8.8, "CH3CO*": 5.6, "CHCC*": 0.4}, "most_limiting_step": "H* + O* → OH*, in the dose and purge of H2. Its barrier on the bare face is 1.43 eV. Made ten times faster both ways, it raises the growth a few cycles later from 0.0023 to 0.2, the most of 27 tried that pile up no residue. Over the last 20 of 200 more cycles the mean growth is 0.26 with that haste, and 0.0017 without."}}, "optB88-vdW": {"outcomes": {"50 °C": "no growth of Ru", "75 to 625 °C": "self-limited growth", "650 °C": "etching"}, "°C": [100, 150, 200, 250, 300, 350, 400], "Ru in a cycle": [1.5, 1.4, 1.4, 2.7, 2.8, 3.0, 3.5], "Ru from the precursor alone, with no sink for its carbon": [0, 0, 0, 0, 0, 0, 0], "Ru from the precursor alone, if its residues can form solids, and its carbon graphite, with no barrier": [0, 0, 0, 0, 2.8, 3.0, 6.7], "earlier_cycles_that_did_grow_where_the_last_doesn't,_if_ten_or_more": {"50 °C": 10}, "where_the_layer_swings_from_cycle_to_cycle_so_that_the_last_ones'_mean_is_given": "75 and 150 to 225 °C", "C left in broken ligands by its first dose": [9.3, 16, 16, 16, 16, 16, 16], "at_50_°C_where_the_cycles_give_no_growth": {"left_on_each_nm2": {"O*": 7.8, "CH3CO*": 5.5, "H*": 4.7, "CH*": 0.14}, "most_limiting_step": "H* + O* → OH*, in the dose and purge of H2. Its barrier on the bare face is 1.32 eV. Made ten times faster both ways, it raises the growth a few cycles later from 0.11 to 0.7, the most of 40 tried that pile up no residue. Over the last 20 of 200 more cycles the mean growth is 0.71 with that haste, and 0.11 without."}}, "RPBE": {"outcomes": {"50 °C": "no growth of Ru", "75 to 400 °C": "self-limited growth", "425 to 650 °C": "etching"}, "°C": [100, 150, 200, 250, 300, 350, 400], "Ru in a cycle": [0.85, 2.6, 2.6, 2.4, 1.6, 0.79, 0.2], "Ru from the precursor alone, with no sink for its carbon": [0, 0, 0, 0, 0, 0, 0], "Ru from the precursor alone, if its residues can form solids, and its carbon graphite, with no barrier": [0, 0, 0.49, 5.5, 170, 100, 30], "where_the_layer_swings_from_cycle_to_cycle_so_that_the_last_ones'_mean_is_given": "100 °C", "C left in broken ligands by its first dose": [12, 16, 16, 14, 11, 6.5, 4.5], "at_50_°C_where_the_cycles_give_no_growth": {"left_on_each_nm2": {"O*": 9.1, "H*": 2.7, "CH3CO*": 2.3, "RuO(dmbd)*": 1.1}, "most_limiting_step": "H* + O* → OH*, in the dose and purge of H2. Its barrier on the bare face is 1.34 eV. Made ten times faster both ways, it raises the growth a few cycles later from 2.8e-05 to 0.16, the most of 2 tried that pile up no residue. Over the last 20 of 200 more cycles the mean growth is 0.2 with that haste, and 2.7e-05 without."}}, "rev-vdW-DF2, if every adsorbate crowds every other": {"50 °C": "no growth of Ru, with solid RuO2 favoured", "75 to 275 °C": "no growth of Ru, with solid C favoured", "300 to 350 °C": "self-limited growth, with solid C favoured", "375 to 625 °C": "self-limited growth", "650 °C": "etching"}}, "one_simulated_cycle": {"about": "Cycle 3 of rev-vdW-DF2's simulation at 225 °C, on each nm². Only the largest amounts are given.", "doses": [{"dose": "Ru(dmbd)(CO)3", "gases_given_off_less_taken_up": {"H2(g)": 10, "CO(g)": 7.9, "Ru(dmbd)(CO)3(g)": -2.6}, "left_after_its_purge": {"CHCC*": 5.3, "O*": 4.0}}, {"dose": "O2", "gases_given_off_less_taken_up": {"O2(g)": -22, "CO2(g)": 16, "H2O(g)": 2.6, "H2(g)": 0.014}, "left_after_its_purge": {"O*": 14}}, {"dose": "H2", "gases_given_off_less_taken_up": {"H2(g)": -10, "H2O(g)": 10}, "left_after_its_purge": {"O*": 4.0}}]}, "simulated_window_up_to_400_°C": {"rev-vdW-DF2": "50 to 400 °C", "r²SCAN+rVV10": "75 to 400 °C", "optB88-vdW": "75 to 400 °C", "RPBE": "75 to 400 °C", "agreement": "All have one, and share 75 to 400 °C.", "rev-vdW-DF2, if every adsorbate crowds every other": "375 to 400 °C", "what the precursor's own deposition leaves of each window if its carbon can also become graphite with no barrier": {"rev-vdW-DF2": "50 to 250 °C", "r²SCAN+rVV10": "75 to 250 °C", "optB88-vdW": "75 to 275 °C", "RPBE": "75 to 200 °C"}, "caveat": "Within rev-vdW-DF2's window, a long dose of the precursor by itself favours solid C. It might go on decomposing on that solid, which the model can't show, so a real window may end far lower.", "solids_within_a_cycle": "At 225 °C rev-vdW-DF2 favours solid C after Ru(dmbd)(CO)3, by 0.75 eV an atom; and RuO2 after O2, by 0.74 eV an atom. The model keeps such atoms on top, for another dose to remove, so a real film may be less pure, or that solid."}}